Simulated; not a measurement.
{"formula": "CuCrSbO6", "space_group": "P4_2nm", "property": "magnetic ordering temperature, exchange couplings and magnons", "method": {"name": "r²SCAN linear response, with a classical Monte Carlo", "program": "The DFT code and UppASD 6.0.2"}, "notes": ["The spins are turned slightly, with all the electrons free to relax, and the energy is mapped on E = −Σ J e·e over pairs of unit vectors, so a positive J favours parallel spins.", "The response leaves out the U with which the crystal was relaxed.", "The Curie–Weiss temperature is much rougher than an ordering temperature, and can have the wrong sign where couplings compete.", "A coupling's neighbours are the number of such pairs that an atom of its first site has, on average.", "With the same couplings, quantum spins S would have mean-field and Curie–Weiss temperatures (S + 1)/S times as large as these classical ones.", "An element's sites are numbered as they come in the structure.", "The values leave out spin–orbit coupling.", "The remaining notes are on the crystal's structure and ground state.", "In our tests on ten oxides and oxychlorides of divalent Cu, the gap in r²SCAN with a U missed measured ones by 0.4 eV on average, and was from 1.0 too narrow to 0.4 too wide.", "r²SCAN+U can choose the wrong magnetic order, or give one to a crystal that really has none."], "structure": {"cell": {"a": 4.513, "c": 9.052}, "sites": [["Cu", "2a", 0, 0, 0], ["Cr", "2a", 0, 0, 0.3329], ["Sb", "2a", 0, 0, 0.6654], ["O", "4c", 0.1921, 0.1921, 0.1711], ["O", "4c", 0.1934, 0.1934, 0.4949], ["O", "4c", 0.2044, 0.2044, 0.8315]], "relaxed_in": "r²SCAN+U (U = 3 eV on Cu and 1 eV on Cr)", "starting_structure": "a calculated one from the Alexandria database"}, "values": {"curie_temperature_K": 156, "mean_field_temperature_K": 316, "curie_weiss_temperature_K": -436, "model_keeps_the_order": true, "magnon_bandwidth_meV": 113, "mean_spins_with_what_they_induce_μB": {"Cu": 1.78, "Cr": 1.78}, "chief_couplings": [{"pair": "Cu–Cr", "distance_Å": 3.01, "neighbours": 1, "spins": "opposed", "J_meV": -26.7}, {"pair": "Cu–Cr", "distance_Å": 3.53, "neighbours": 2, "spins": "opposed", "J_meV": -26.2}, {"pair": "Cu–Cr", "distance_Å": 3.53, "neighbours": 2, "spins": "opposed", "J_meV": -7.3}, {"pair": "Cu–Cr", "distance_Å": 5.43, "neighbours": 4, "spins": "opposed", "J_meV": -0.9}, {"pair": "Cu–Cu", "distance_Å": 4.51, "neighbours": 4, "spins": "parallel", "J_meV": -1.9}, {"pair": "Cu–Cu", "distance_Å": 6.38, "neighbours": 2, "spins": "parallel", "J_meV": -10.2}, {"pair": "Cu–Cu", "distance_Å": 6.38, "neighbours": 2, "spins": "parallel", "J_meV": -2.9}, {"pair": "Cr–Cr", "distance_Å": 5.54, "neighbours": 4, "spins": "parallel", "J_meV": 0.9}, {"pair": "Cr–Cr", "distance_Å": 5.54, "neighbours": 4, "spins": "parallel", "J_meV": 0.2}]}, "ground_state": {"method": "r²SCAN+U", "program": "dft", "energy_above_hull_meV_per_atom": 99, "magnetic_order": "ferrimagnetic"}, "notes_on_the_results": {"notes": ["In this calculation it is an insulator, with a gap of 0.14 eV. That is judged on a k-mesh, between whose points so narrow a gap may close. The moments on O1 (0.11 μB), O2 (0.11 μB) and O3 (0.18 μB) count as induced, and not as spins. Induced moments are by Hirshfeld's partitioning.", "All of one atom's couplings add up to: Cu +62.4, Cr +97.7 meV. In such a sum each counts as positive where it favours this order. The model fades them out between 7 and 14 Å, and each sum is of the faded ones, though the chief couplings are given whole. In the model, parallel spins lie 96 meV per spin above this order, with the structure held.", "In the model this order is stable against every small turn, so no spiral, canting or other order lies lower.", "The magnons are from linear spin-wave theory without anisotropy, and long waves travel at 36 km/s in the fastest direction and 11 in the slowest.", "The response is on a k-mesh of 144 points, with a smearing of 0.05 eV. The DFT code warned that this smearing is too wide for a gap on that mesh, so the couplings may be far from those at 0 K.", "For Cr, Mn, Fe and Ni, r²SCAN's couplings are usually too strong (judging by Alaei et al., arXiv:2504.15764). Classical spins order too low, which partly hides that in the temperature.", "On Cu, r²SCAN's magnons are probably too high, as Sr₂CuO₂Cl₂'s are by nearly half."]}, "run_times": {"this_property": ["r²SCAN single point (18 atoms, 72 k-points, spin-polarised, light settings): 49 s on 4 vCPUs (AMD EPYC).", "r²SCAN single point with exchange couplings (18 atoms, 144 k-points, spin-polarised): 3.4 min on 16 vCPUs (Intel Xeon).", "UppASD, classical Heisenberg Monte Carlo temperature scan with the model's ground state and spin waves (4 spins and 538 couplings per cell, supercells of some thousands of spins): 2.1 min on 2 vCPUs (AMD EPYC).", "Together these used 61 vCPU-minutes."]}}